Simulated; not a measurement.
{"material": "amorphous Ga₂O₃ on Ge", "family": "amorphous insulators on silicon, germanium and other cubic channels", "design": {"channel": "Ge", "host": "Ga", "guest": null, "share": 0.3, "nitrogen": 0}, "what": "one periodic stack of amorphous Ga₂O₃ and Ge(001), with two interfaces", "formula": "Ga60Ge88O106", "method": "A stack is periodic, with two abrupt interfaces on Ge(001), and has no native oxide, interlayer, hydrogen or fixed charge. The insulator has just enough extra anions to take the electrons of the faces' cut bonds. The insulator was melted and quenched between the faces by the learned potential PET-MAD, with every mass set to 25 u, under restraints that keep the channel whole, its back bonds free of anions, the anions apart and the film unpolarised. Then r²SCAN relaxed it for up to about eight steps at one k-point, with the channel's inner planes held, and lined up the two sides by the potentials at their atoms. The insulator's edges are medians over 6 cells of the glass alone, which PET-MAD quenched and r²SCAN relaxed. They are from PBE0 with 1/ε∞ of exact exchange, in one snapshot of PET-MAD's zero-point and 300 K vibrations. The channel's edges are HSE06's at r²SCAN's lattice, with the valence edge raised as spin–orbit coupling raises r²SCAN's. The code is our DFT code, but for the channel's lattice and spin–orbit shift and the glass's ε∞, which are VASP's.", "check_against_measurements": {"summary": "This method failed its check, against internal photoemission from one group on 12 channels and photoemission from seven groups on silicon. Between channels, a change in the insulator's conduction edge over the channel's valence edge was 0.68 eV off (root mean square), where 0.5 was allowed and predicting no change gives 0.70. A change of insulator was 0.69 eV off for electrons, against 0.64, and 0.87 for holes, against 0.92. Without silica, both were about twice as far off as predicting no change. Against internal photoemission, the conduction edges of insulators other than silica lay 0.5 eV too low on silicon, on average, and 0.5 eV too high on germanium. Barriers for holes were 0.7 eV too high on average, and Al₂O₃'s and HfO₂'s on silicon 0.9 to 2.3 eV too high. Nine of the alloy channels weren't compared, SiGe among them. The channel's gap, which the barrier for electrons subtracts, is unchecked, as are the density, the permittivity and the bonds.", "properties": {}}, "caveats": ["The potential feels no long-range field, and it sets where the ions near the interface end up, and so the interface's dipole. Melting eight pairs again in r²SCAN moved their mean barriers by up to 0.7 eV, and the standard errors leave that out.", "A stack has a gap if r²SCAN gives it over 0.3 eV at its one k-point. The others are averaged in, and the mean is unsound if they are the majority.", "By our own rule, a cell is partly crystallised if its cations' strongest Bragg peak is over half a perfect crystal's. Glassy ones have 0.15 to 0.4 of it, and some lie between.", "The hybrid's gaps of these glasses can miss those of real films by about 2 eV either way. Silica's is 9.9 eV against a measured 8.9 (Afanas'ev and Stesmans, 2000)."], "this_stack": {"electron_barrier_ev": 0.542, "hole_barrier_ev": 3.526, "r2scan_gap_at_one_k_point_ev": 0.734}, "mean_of_all_stacks": {"electron_barrier_ev": 0.398, "hole_barrier_ev": 3.67, "percent_with_a_gap": 70.0}, "partly_crystallised": false, "strongest_bragg_peak_of_the_cations": 0.168, "mean_atom_of_the_channel_faces": {"bonds_to_insulator_anions": 2.062, "bonds_to_insulator_cations": 0.062, "bonds_along_the_face": 0.0, "share_with_under_four_bonds": 0.0}, "largest_force_left_ev_angstrom": 0.098, "quench_ps": 14.1, "structure_from_learned_potential": {"lattice_angstrom": [[11.361, 0.0, 0.0], [0.0, 11.361, 0.0], [0.0, 0.0, 34.167]], "sites_fractional": [["Ge", 0.0072, 0.0138, 0.4072], ["Ge", 0.2269, 0.2237, 0.4221], ["Ge", 0.0364, 0.5327, 0.4083], ["Ge", 0.2546, 0.7379, 0.4204], ["Ge", 0.5362, 0.0307, 0.4132], ["Ge", 0.7372, 0.2444, 0.4123], ["Ge", 0.5415, 0.5006, 0.4181], ["Ge", 0.7373, 0.7276, 0.4222], ["Ge", 0.1388, 0.3736, 0.3752], ["Ge", 0.3788, 0.1302, 0.3767], ["Ge", 0.1409, 0.8764, 0.3753], ["Ge", 0.3911, 0.6188, 0.3793], ["Ge", 0.632, 0.3767, 0.3693], ["Ge", 0.8763, 0.1356, 0.3704], ["Ge", 0.6373, 0.8738, 0.3769], ["Ge", 0.8769, 0.6341, 0.3744], ["Ge", 0.0059, 0.2583, 0.3322], ["Ge", 0.2572, 0.0046, 0.3335], ["Ge", 0.0053, 0.7566, 0.3336], ["Ge", 0.2607, 0.5039, 0.3343], ["Ge", 0.4979, 0.254, 0.3325], ["Ge", 0.7532, 0.0003, 0.3327], ["Ge", 0.5035, 0.7529, 0.3355], ["Ge", 0.7577, 0.5055, 0.3319], ["Ge", 0.125, 0.125, 0.2909], ["Ge", 0.375, 0.375, 0.2909], ["Ge", 0.125, 0.625, 0.2909], ["Ge", 0.375, 0.875, 0.2909], ["Ge", 0.625, 0.125, 0.2909], ["Ge", 0.875, 0.375, 0.2909], ["Ge", 0.625, 0.625, 0.2909], ["Ge", 0.875, 0.875, 0.2909], ["Ge", 0.0, 0.0, 0.2494], ["Ge", 0.25, 0.25, 0.2494], ["Ge", 0.0, 0.5, 0.2494], ["Ge", 0.25, 0.75, 0.2494], ["Ge", 0.5, 0.0, 0.2494], ["Ge", 0.75, 0.25, 0.2494], ["Ge", 0.5, 0.5, 0.2494], ["Ge", 0.75, 0.75, 0.2494], ["Ge", 0.125, 0.375, 0.2078], ["Ge", 0.375, 0.125, 0.2078], ["Ge", 0.125, 0.875, 0.2078], ["Ge", 0.375, 0.625, 0.2078], ["Ge", 0.625, 0.375, 0.2078], ["Ge", 0.875, 0.125, 0.2078], ["Ge", 0.625, 0.875, 0.2078], ["Ge", 0.875, 0.625, 0.2078], ["Ge", 0.0, 0.25, 0.1663], ["Ge", 0.25, 0.0, 0.1663], ["Ge", 0.0, 0.75, 0.1663], ["Ge", 0.25, 0.5, 0.1663], ["Ge", 0.5, 0.25, 0.1663], ["Ge", 0.75, 0.0, 0.1663], ["Ge", 0.5, 0.75, 0.1663], ["Ge", 0.75, 0.5, 0.1663], ["Ge", 0.125, 0.125, 0.1247], ["Ge", 0.375, 0.375, 0.1247], ["Ge", 0.125, 0.625, 0.1247], ["Ge", 0.375, 0.875, 0.1247], ["Ge", 0.625, 0.125, 0.1247], ["Ge", 0.875, 0.375, 0.1247], ["Ge", 0.625, 0.625, 0.1247], ["Ge", 0.875, 0.875, 0.1247], ["Ge", 0.9946, 0.004, 0.0832], ["Ge", 0.2541, 0.2504, 0.0826], ["Ge", 0.0011, 0.4958, 0.0806], ["Ge", 0.2542, 0.7497, 0.0814], ["Ge", 0.5044, 0.9943, 0.0841], ["Ge", 0.7475, 0.255, 0.0813], ["Ge", 0.4937, 0.5059, 0.0796], ["Ge", 0.7583, 0.743, 0.0828], ["Ge", 0.1499, 0.39, 0.0391], ["Ge", 0.3778, 0.1177, 0.0441], ["Ge", 0.1173, 0.8697, 0.0439], ["Ge", 0.3893, 0.6483, 0.0338], ["Ge", 0.6141, 0.3789, 0.0368], ["Ge", 0.9053, 0.1605, 0.0423], ["Ge", 0.6488, 0.8854, 0.0445], ["Ge", 0.8754, 0.6174, 0.0377], ["Ge", 0.0771, 0.2565, 0.9882], ["Ge", 0.2313, 0.0079, 0.0063], ["Ge", 0.024, 0.7261, 0.9991], ["Ge", 0.2517, 0.533, 0.9924], ["Ge", 0.5187, 0.2074, 0.9984], ["Ge", 0.7648, 0.0352, 0.0093], ["Ge", 0.5492, 0.7723, 0.9926], ["Ge", 0.7169, 0.5273, 0.9953], ["O", 0.8731, 0.1457, 0.5643], ["Ga", 0.2077, 0.2493, 0.8355], ["Ga", 0.4796, 0.2156, 0.6918], ["O", 0.3323, 0.1367, 0.8168], ["O", 0.4615, 0.8282, 0.6195], ["O", 0.9435, 0.253, 0.958], ["Ga", 0.0494, 0.8746, 0.7192], ["O", 0.1273, 0.1472, 0.6267], ["O", 0.3412, 0.6172, 0.6603], ["O", 0.5716, 0.0237, 0.8302], ["O", 0.7714, 0.873, 0.808], ["O", 0.7182, 0.7968, 0.616], ["O", 0.0006, 0.0048, 0.509], ["Ga", 0.9003, 0.8705, 0.4852], ["Ga", 0.7962, 0.0393, 0.7169], ["Ga", 0.8196, 0.8634, 0.6533], ["Ga", 0.5493, 0.6009, 0.5591], ["Ga", 0.9058, 0.4967, 0.7724], ["O", 0.4692, 0.971, 0.4539], ["Ga", 0.5251, 0.3671, 0.5073], ["Ga", 0.7168, 0.6167, 0.6383], ["O", 0.7912, 0.8909, 0.8947], ["O", 0.5038, 0.4035, 0.4551], ["Ga", 0.1651, 0.6392, 0.7454], ["O", 0.8099, 0.3429, 0.537], ["O", 0.7137, 0.2602, 0.6142], ["Ga", 0.4089, 0.9597, 0.6514], ["Ga", 0.432, 0.5381, 0.7646], ["O", 0.2976, 0.9378, 0.9656], ["Ga", 0.7739, 0.5098, 0.548], ["O", 0.2336, 0.7784, 0.7628], ["O", 0.632, 0.617, 0.4353], ["O", 0.4391, 0.5068, 0.8159], ["O", 0.2778, 0.3274, 0.7902], ["Ga", 0.4593, 0.1985, 0.8987], ["O", 0.1179, 0.1067, 0.9916], ["Ga", 0.7205, 0.2172, 0.5593], ["O", 0.307, 0.7703, 0.4706], ["O", 0.7467, 0.4373, 0.9546], ["O", 0.8995, 0.5309, 0.5148], ["O", 0.9617, 0.4769, 0.7183], ["Ga", 0.9249, 0.6247, 0.7023], ["O", 0.442, 0.1654, 0.9521], ["Ga", 0.4751, 0.6862, 0.6464], ["O", 0.3692, 0.1614, 0.724], ["Ga", 0.3949, 0.9965, 0.8329], ["Ga", 0.5, 0.0953, 0.5497], ["Ga", 0.1703, 0.3984, 0.7579], ["O", 0.4042, 0.0406, 0.8881], ["O", 0.1762, 0.5603, 0.5127], ["O", 0.3529, 0.3117, 0.8772], ["O", 0.9157, 0.1421, 0.7295], ["Ga", 0.0331, 0.607, 0.496], ["Ga", 0.2826, 0.2855, 0.5262], ["O", 0.093, 0.2851, 0.7289], ["Ga", 0.4218, 0.9923, 0.9394], ["Ga", 0.3212, 0.4675, 0.6741], ["Ga", 0.6872, 0.2386, 0.7666], ["O", 0.4464, 0.9195, 0.7856], ["Ga", 0.2364, 0.3889, 0.9092], ["O", 0.1301, 0.6239, 0.9812], ["O", 0.5824, 0.5169, 0.74], ["O", 0.1536, 0.1444, 0.8729], ["O", 0.4485, 0.9428, 0.535], ["Ga", 0.973, 0.2727, 0.5519], ["O", 0.5308, 0.2791, 0.7871], ["O", 0.0927, 0.5296, 0.7774], ["O", 0.6379, 0.1101, 0.9896], ["O", 0.8963, 0.4662, 0.8235], ["Ga", 0.1243, 0.8931, 0.5258], ["O", 0.7807, 0.3416, 0.4488], ["Ga", 0.0417, 0.1873, 0.9117], ["O", 0.4544, 0.6936, 0.7508], ["Ga", 0.8728, 0.8998, 0.8474], ["O", 0.8351, 0.6406, 0.7505], ["Ga", 0.0789, 0.3025, 0.6387], ["Ga", 0.9303, 0.9987, 0.5645], ["O", 0.9876, 0.3574, 0.5965], ["O", 0.8057, 0.9662, 0.9645], ["O", 0.9939, 0.2646, 0.4972], ["O", 0.3022, 0.4818, 0.9467], ["O", 0.809, 0.3504, 0.7544], ["Ga", 0.362, 0.9243, 0.4882], ["O", 0.9972, 0.4879, 0.4554], ["O", 0.4611, 0.3777, 0.6791], ["O", 0.6134, 0.4687, 0.5364], ["O", 0.9996, 0.8212, 0.7744], ["O", 0.3799, 0.405, 0.5267], ["Ga", 0.8914, 0.3856, 0.484], ["O", 0.3114, 0.9831, 0.6076], ["O", 0.9757, 0.4927, 0.9117], ["O", 0.6833, 0.0683, 0.7543], ["Ga", 0.9953, 0.4385, 0.8625], ["O", 0.1314, 0.6442, 0.4295], ["O", 0.0287, 0.7735, 0.501], ["Ga", 0.0626, 0.144, 0.7556], ["O", 0.6941, 0.6672, 0.5426], ["O", 0.5482, 0.8864, 0.9482], ["Ga", 0.6568, 0.1123, 0.6324], ["Ga", 0.6163, 0.4174, 0.6987], ["Ga", 0.3791, 0.8366, 0.7451], ["O", 0.2205, 0.9971, 0.497], ["O", 0.2046, 0.3815, 0.6549], ["O", 0.6362, 0.6515, 0.9753], ["O", 0.0562, 0.2293, 0.8029], ["O", 0.026, 0.0257, 0.9183], ["O", 0.2373, 0.799, 0.549], ["Ga", 0.3868, 0.209, 0.7728], ["O", 0.0668, 0.705, 0.7087], ["Ga", 0.6207, 0.9412, 0.7853], ["O", 0.8299, 0.8967, 0.5373], ["Ga", 0.4711, 0.3635, 0.8335], ["Ga", 0.6865, 0.9671, 0.9273], ["O", 0.7359, 0.4685, 0.6681], ["O", 0.1525, 0.3949, 0.8618], ["Ga", 0.6059, 0.6831, 0.7304], ["O", 0.9283, 0.2959, 0.6632], ["Ga", 0.2232, 0.1046, 0.5836], ["O", 0.4084, 0.8832, 0.6964], ["Ga", 0.1019, 0.1328, 0.492], ["O", 0.9214, 0.9439, 0.6189], ["O", 0.8029, 0.5202, 0.6008], ["O", 0.1247, 0.9268, 0.6763], ["Ga", 0.1406, 0.8828, 0.7932], ["Ga", 0.0975, 0.9877, 0.868], ["O", 0.2412, 0.2356, 0.4743], ["O", 0.7402, 0.0151, 0.6662], ["Ga", 0.6551, 0.1432, 0.8533], ["O", 0.9588, 0.0359, 0.8354], ["O", 0.6312, 0.2574, 0.711], ["O", 0.7633, 0.1978, 0.8178], ["O", 0.2854, 0.5093, 0.7336], ["O", 0.6099, 0.6857, 0.6775], ["O", 0.5669, 0.2778, 0.8666], ["O", 0.8513, 0.6977, 0.6625], ["Ga", 0.9206, 0.194, 0.8314], ["O", 0.1026, 0.1201, 0.4336], ["O", 0.098, 0.9789, 0.5756], ["Ga", 0.8343, 0.8004, 0.7638], ["O", 0.5021, 0.1034, 0.6524], ["O", 0.5848, 0.2185, 0.5245], ["O", 0.9073, 0.9436, 0.4372], ["O", 0.7903, 0.7624, 0.4679], ["O", 0.6428, 0.1041, 0.9051], ["O", 0.1555, 0.2789, 0.9402], ["O", 0.3575, 0.1685, 0.558], ["O", 0.1276, 0.9989, 0.7536], ["O", 0.8777, 0.8916, 0.7121], ["O", 0.2238, 0.9255, 0.8366], ["Ga", 0.8269, 0.3778, 0.6288], ["Ga", 0.7442, 0.797, 0.5652], ["Ga", 0.8839, 0.3895, 0.9352], ["O", 0.1449, 0.2089, 0.5457], ["Ga", 0.9337, 0.8925, 0.9252], ["Ga", 0.072, 0.9912, 0.6335], ["O", 0.6692, 0.8216, 0.7479], ["O", 0.6339, 0.0712, 0.5799], ["O", 0.6377, 0.1369, 0.4317], ["O", 0.5648, 0.5929, 0.612], ["Ga", 0.9239, 0.313, 0.7163], ["O", 0.4251, 0.6903, 0.5453], ["Ga", 0.3737, 0.8508, 0.5748], ["O", 0.9615, 0.7704, 0.956], ["O", 0.9339, 0.2732, 0.8794], ["O", 0.0069, 0.8441, 0.8725], ["Ga", 0.2865, 0.6672, 0.5193]]}, "structure_after_r2scan": {"lattice_angstrom": [[11.361, 0.0, 0.0], [0.0, 11.361, 0.0], [0.0, 0.0, 34.167]], "sites_fractional": [["Ge", 0.0003, 0.0054, 0.4064], ["Ge", 0.2174, 0.2166, 0.4222], ["Ge", 0.0277, 0.5267, 0.408], ["Ge", 0.244, 0.7298, 0.4195], ["Ge", 0.5261, 0.0256, 0.4145], ["Ge", 0.7299, 0.2368, 0.4122], ["Ge", 0.5324, 0.4958, 0.4171], ["Ge", 0.7284, 0.7213, 0.4213], ["Ge", 0.1326, 0.3695, 0.3757], ["Ge", 0.3732, 0.1262, 0.3771], ["Ge", 0.1372, 0.8723, 0.3753], ["Ge", 0.3842, 0.6144, 0.3793], ["Ge", 0.6279, 0.3719, 0.3697], ["Ge", 0.8717, 0.1302, 0.3707], ["Ge", 0.6292, 0.8705, 0.378], ["Ge", 0.8711, 0.63, 0.3742], ["Ge", 0.0013, 0.2534, 0.332], ["Ge", 0.2535, 0.0015, 0.333], ["Ge", 0.0017, 0.7525, 0.3332], ["Ge", 0.256, 0.4994, 0.3339], ["Ge", 0.4941, 0.2504, 0.3321], ["Ge", 0.7478, 0.9959, 0.3327], ["Ge", 0.4995, 0.7496, 0.3351], ["Ge", 0.7536, 0.5012, 0.3314], ["Ge", 0.125, 0.125, 0.2909], ["Ge", 0.375, 0.375, 0.2909], ["Ge", 0.125, 0.625, 0.2909], ["Ge", 0.375, 0.875, 0.2909], ["Ge", 0.625, 0.125, 0.2909], ["Ge", 0.875, 0.375, 0.2909], ["Ge", 0.625, 0.625, 0.2909], ["Ge", 0.875, 0.875, 0.2909], ["Ge", 0.0, 0.0, 0.2494], ["Ge", 0.25, 0.25, 0.2494], ["Ge", 0.0, 0.5, 0.2494], ["Ge", 0.25, 0.75, 0.2494], ["Ge", 0.5, 0.0, 0.2494], ["Ge", 0.75, 0.25, 0.2494], ["Ge", 0.5, 0.5, 0.2494], ["Ge", 0.75, 0.75, 0.2494], ["Ge", 0.125, 0.375, 0.2078], ["Ge", 0.375, 0.125, 0.2078], ["Ge", 0.125, 0.875, 0.2078], ["Ge", 0.375, 0.625, 0.2078], ["Ge", 0.625, 0.375, 0.2078], ["Ge", 0.875, 0.125, 0.2078], ["Ge", 0.625, 0.875, 0.2078], ["Ge", 0.875, 0.625, 0.2078], ["Ge", 0.0, 0.25, 0.1663], ["Ge", 0.25, 0.0, 0.1663], ["Ge", 0.0, 0.75, 0.1663], ["Ge", 0.25, 0.5, 0.1663], ["Ge", 0.5, 0.25, 0.1663], ["Ge", 0.75, 0.0, 0.1663], ["Ge", 0.5, 0.75, 0.1663], ["Ge", 0.75, 0.5, 0.1663], ["Ge", 0.125, 0.125, 0.1247], ["Ge", 0.375, 0.375, 0.1247], ["Ge", 0.125, 0.625, 0.1247], ["Ge", 0.375, 0.875, 0.1247], ["Ge", 0.625, 0.125, 0.1247], ["Ge", 0.875, 0.375, 0.1247], ["Ge", 0.625, 0.625, 0.1247], ["Ge", 0.875, 0.875, 0.1247], ["Ge", 0.9928, 0.005, 0.0837], ["Ge", 0.2519, 0.2519, 0.0829], ["Ge", 0.0001, 0.4957, 0.0813], ["Ge", 0.2522, 0.7495, 0.0818], ["Ge", 0.5025, 0.9956, 0.0847], ["Ge", 0.746, 0.2555, 0.0816], ["Ge", 0.4925, 0.5058, 0.0799], ["Ge", 0.7562, 0.744, 0.0836], ["Ge", 0.1448, 0.3891, 0.0388], ["Ge", 0.3718, 0.1157, 0.0447], ["Ge", 0.1127, 0.8685, 0.0451], ["Ge", 0.3836, 0.6457, 0.0334], ["Ge", 0.6116, 0.3782, 0.037], ["Ge", 0.9023, 0.1602, 0.0425], ["Ge", 0.6458, 0.8864, 0.0455], ["Ge", 0.8727, 0.6177, 0.0393], ["Ge", 0.065, 0.2518, 0.9906], ["Ge", 0.225, 0.0055, 0.0077], ["Ge", 0.0173, 0.7265, 0.0007], ["Ge", 0.2428, 0.532, 0.9924], ["Ge", 0.5126, 0.2038, 0.9997], ["Ge", 0.7603, 0.0358, 0.0106], ["Ge", 0.5448, 0.7704, 0.9957], ["Ge", 0.7152, 0.528, 0.9972], ["O", 0.8563, 0.135, 0.5642], ["Ga", 0.1915, 0.2386, 0.8349], ["Ga", 0.4618, 0.2042, 0.6916], ["O", 0.3178, 0.1301, 0.8175], ["O", 0.4422, 0.8174, 0.6204], ["O", 0.9336, 0.2515, 0.9588], ["Ga", 0.0286, 0.8656, 0.7202], ["O", 0.1108, 0.1371, 0.6272], ["O", 0.3242, 0.6059, 0.6608], ["O", 0.5553, 0.0179, 0.8305], ["O", 0.753, 0.864, 0.8096], ["O", 0.7013, 0.7833, 0.6145], ["O", 0.9862, 0.9974, 0.5092], ["Ga", 0.8874, 0.8632, 0.4844], ["Ga", 0.7769, 0.0277, 0.7169], ["Ga", 0.8004, 0.8524, 0.6519], ["Ga", 0.5319, 0.5876, 0.5585], ["Ga", 0.8876, 0.4861, 0.7726], ["O", 0.4606, 0.9789, 0.4578], ["Ga", 0.5096, 0.3575, 0.5061], ["Ga", 0.6987, 0.6062, 0.6378], ["O", 0.7744, 0.8906, 0.8961], ["O", 0.4895, 0.4014, 0.4549], ["Ga", 0.147, 0.63, 0.7459], ["O", 0.7945, 0.3321, 0.5375], ["O", 0.696, 0.2483, 0.614], ["Ga", 0.3904, 0.9484, 0.652], ["Ga", 0.4134, 0.5274, 0.7646], ["O", 0.2857, 0.9325, 0.9668], ["Ga", 0.758, 0.4986, 0.5475], ["O", 0.214, 0.7693, 0.7639], ["O", 0.6231, 0.6114, 0.4346], ["O", 0.4253, 0.4961, 0.8159], ["O", 0.2596, 0.3182, 0.7894], ["Ga", 0.4566, 0.1904, 0.9002], ["O", 0.1122, 0.1037, 0.9924], ["Ga", 0.7039, 0.2063, 0.5588], ["O", 0.2967, 0.7628, 0.4702], ["O", 0.7455, 0.4424, 0.9556], ["O", 0.8876, 0.5197, 0.516], ["O", 0.9412, 0.4679, 0.7183], ["Ga", 0.9045, 0.6165, 0.7033], ["O", 0.4345, 0.159, 0.9536], ["Ga", 0.4571, 0.6735, 0.6455], ["O", 0.3528, 0.1522, 0.7248], ["Ga", 0.3781, 0.9895, 0.8341], ["Ga", 0.4841, 0.0842, 0.5487], ["Ga", 0.1523, 0.3887, 0.7572], ["O", 0.3921, 0.0337, 0.889], ["O", 0.1612, 0.5533, 0.5134], ["O", 0.3485, 0.3045, 0.8795], ["O", 0.8948, 0.1326, 0.7297], ["Ga", 0.0186, 0.5992, 0.4959], ["Ga", 0.2684, 0.2741, 0.5264], ["O", 0.0724, 0.2756, 0.7291], ["Ga", 0.4087, 0.9869, 0.9404], ["Ga", 0.3017, 0.4563, 0.6739], ["Ga", 0.6702, 0.2281, 0.7665], ["O", 0.4282, 0.9082, 0.7875], ["Ga", 0.229, 0.3795, 0.9099], ["O", 0.1233, 0.6263, 0.9821], ["O", 0.5621, 0.5073, 0.7392], ["O", 0.1399, 0.1368, 0.8735], ["O", 0.431, 0.9318, 0.5357], ["Ga", 0.955, 0.2626, 0.5513], ["O", 0.5162, 0.2691, 0.788], ["O", 0.0748, 0.5193, 0.7773], ["O", 0.6336, 0.1105, 0.9904], ["O", 0.8848, 0.4509, 0.8235], ["Ga", 0.1095, 0.8849, 0.5254], ["O", 0.7653, 0.3341, 0.45], ["Ga", 0.0323, 0.1817, 0.9134], ["O", 0.4336, 0.6837, 0.7513], ["Ga", 0.8553, 0.8923, 0.8487], ["O", 0.8183, 0.6308, 0.7521], ["Ga", 0.0592, 0.2908, 0.6385], ["Ga", 0.9143, 0.9885, 0.5638], ["O", 0.9688, 0.3456, 0.5965], ["O", 0.7962, 0.9677, 0.965], ["O", 0.9797, 0.2564, 0.4969], ["O", 0.2892, 0.4797, 0.9464], ["O", 0.7903, 0.341, 0.7546], ["Ga", 0.3489, 0.9167, 0.4875], ["O", 0.9829, 0.4838, 0.4551], ["O", 0.4411, 0.3663, 0.6792], ["O", 0.5976, 0.4551, 0.5371], ["O", 0.9801, 0.8108, 0.777], ["O", 0.3663, 0.3934, 0.5277], ["Ga", 0.8801, 0.3791, 0.4831], ["O", 0.292, 0.9725, 0.6087], ["O", 0.9701, 0.4891, 0.9105], ["O", 0.6653, 0.0575, 0.7548], ["Ga", 0.9869, 0.4276, 0.8621], ["O", 0.1201, 0.6389, 0.43], ["O", 0.0138, 0.7653, 0.5014], ["Ga", 0.042, 0.1347, 0.7555], ["O", 0.6766, 0.6552, 0.5422], ["O", 0.5376, 0.8843, 0.9516], ["Ga", 0.6392, 0.1005, 0.6319], ["Ga", 0.5967, 0.4073, 0.6982], ["Ga", 0.3599, 0.8278, 0.7465], ["O", 0.2066, 0.9881, 0.4971], ["O", 0.1803, 0.3746, 0.6563], ["O", 0.6346, 0.6535, 0.9781], ["O", 0.0408, 0.2186, 0.8032], ["O", 0.0133, 0.0207, 0.9199], ["O", 0.221, 0.7904, 0.5492], ["Ga", 0.3715, 0.2025, 0.7732], ["O", 0.0464, 0.6966, 0.7101], ["Ga", 0.6026, 0.9311, 0.7864], ["O", 0.8151, 0.8859, 0.5368], ["Ga", 0.4602, 0.3556, 0.835], ["Ga", 0.6723, 0.9661, 0.9296], ["O", 0.7167, 0.4577, 0.6678], ["O", 0.1442, 0.383, 0.8622], ["Ga", 0.584, 0.6741, 0.73], ["O", 0.9088, 0.2859, 0.6632], ["Ga", 0.2063, 0.0947, 0.5837], ["O", 0.3883, 0.8776, 0.6981], ["Ga", 0.0882, 0.1249, 0.4912], ["O", 0.9039, 0.9325, 0.6186], ["O", 0.7855, 0.5101, 0.6007], ["O", 0.1021, 0.9174, 0.6769], ["Ga", 0.121, 0.874, 0.7943], ["Ga", 0.0807, 0.981, 0.8693], ["O", 0.2288, 0.2274, 0.4747], ["O", 0.7219, 0.0021, 0.666], ["Ga", 0.6422, 0.1354, 0.8529], ["O", 0.9414, 0.0287, 0.837], ["O", 0.6126, 0.2475, 0.7113], ["O", 0.7502, 0.1886, 0.8176], ["O", 0.2668, 0.5, 0.7335], ["O", 0.5904, 0.6765, 0.6772], ["O", 0.5606, 0.2729, 0.8668], ["O", 0.8306, 0.689, 0.6634], ["Ga", 0.9061, 0.1869, 0.8324], ["O", 0.0919, 0.1144, 0.4336], ["O", 0.0816, 0.969, 0.576], ["Ga", 0.8152, 0.7907, 0.7653], ["O", 0.4854, 0.0914, 0.6528], ["O", 0.5681, 0.2084, 0.5245], ["O", 0.9002, 0.9369, 0.437], ["O", 0.778, 0.7554, 0.4678], ["O", 0.625, 0.0997, 0.9054], ["O", 0.1449, 0.2742, 0.9416], ["O", 0.342, 0.1569, 0.5587], ["O", 0.1054, 0.9887, 0.7543], ["O", 0.8579, 0.881, 0.7144], ["O", 0.2049, 0.9191, 0.8372], ["Ga", 0.8086, 0.3669, 0.6281], ["Ga", 0.7253, 0.7872, 0.5634], ["Ga", 0.8787, 0.3884, 0.9353], ["O", 0.129, 0.1993, 0.546], ["Ga", 0.9173, 0.8899, 0.927], ["Ga", 0.0552, 0.9795, 0.633], ["O", 0.6492, 0.8091, 0.7496], ["O", 0.617, 0.0589, 0.5796], ["O", 0.6299, 0.1309, 0.4317], ["O", 0.5471, 0.5809, 0.6116], ["Ga", 0.9039, 0.3039, 0.7161], ["O", 0.4082, 0.6793, 0.5462], ["Ga", 0.3562, 0.841, 0.5752], ["O", 0.9454, 0.7698, 0.9589], ["O", 0.9236, 0.2667, 0.8802], ["O", 0.9887, 0.8381, 0.8746], ["Ga", 0.2713, 0.6607, 0.5187]]}, "definitions": "The barrier for holes is the channel's valence edge less the insulator's, and that for electrons is the insulator's conduction edge less the channel's. By our own rule, the glass's valence edge passes over one filled level for every 20 anions, which in oxides usually puts it 0.2 to 0.7 eV under the highest, and with nitrogen can put it further. Its conduction edge passes over up to as many empty levels that are spread over fewer than ten atoms.", "run_times": ["r²SCAN and HSE06 on the channel's crystal in our DFT code (8 atoms): 44 s on 16 vCPUs (Intel Xeon).", "melt, quench and vibrations of the glass with PET-MAD, 6 runs (125 atoms): 2,142 to 2,286 s each on 4 vCPUs (AMD EPYC).", "r²SCAN relaxation of the glass in our DFT code, 6 runs (125 atoms): 135 to 645 s each on 16 vCPUs (AMD EPYC, Intel Xeon).", "levels of the glass in our DFT code, once with HSE06 and twice with dielectric-dependent PBE0, 6 runs (125 atoms): 434 to 827 s each on 16 vCPUs (AMD EPYC).", "melt and quench of the insulator on the channel with PET-MAD, 10 runs (254 atoms): 618 to 1,882 s each on 16 vCPUs (AMD EPYC, Intel Xeon).", "r²SCAN relaxation of the stack in our DFT code, 10 runs (254 atoms): 312 to 613 s each on 16 vCPUs (AMD EPYC, Intel Xeon)."]}